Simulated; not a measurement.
{"series": "on several surfaces: first AlMe₃ monomer binds at X–H and loses Me as CH₄; and in this step the radical O takes a hydrogen from the grafted group's Me", "what_changes": "the surface", "about": "These values are gathered from the members' own records, and the series may have further members that aren't given here. A pair of members is compared in the methods that have both. The methods disagree on it if two put it in opposite orders, each by more than any stated margin, and it's otherwise too close to tell if one is within that margin. Signs are counted likewise. A percentage is null where the mean size is within the margin. Agreement between methods doesn't show that they're right.", "quantities": [{"quantity": "the largest rise on the whole way from the reactants to the products, any desorption included, in eV", "methods_and_checks": ["Plane-wave PAW DFT on slabs in the DFT code, with no zero-point terms. A learned potential proposed the structures, r²SCAN+rVV10 converged them, and any other method is a single point on those. This sort of step hasn't been checked against measurements. Where 17 of our saddles' energies from the gas were set against experiments, mostly for small molecules on silicon and metals, r²SCAN+rVV10 was off by 0.38 eV on average (70% of their mean size), and too low in 16. On the same structures the error was 0.30 eV (55%) in rev-vdW-DF2, 0.28 eV (51%) in RPBE. RPBE has no dispersion term, so can put a state that dispersion binds, as it does a large adsorbed molecule, far too high. The methods' agreement is therefore also counted without it."], "members": [{"member": "hydroxylated α-Al₂O₃(0001), with 15.3 bridging OH per nm²", "note": "No saddle was found. Its radical was aimed by rule, with no wider search. The program warned of one of its states in rev-vdW-DF2 and RPBE.", "r²SCAN+rVV10": 0.52, "HSE06-D3(BJ)": 0.41, "rev-vdW-DF2": 0.6, "RPBE": 0.21}, {"member": "α-cristobalite SiO₂(101) with 4.9 single silanols per nm²", "note": "Its radical was aimed by rule, with no wider search. The program warned of one of its states in rev-vdW-DF2 and RPBE.", "r²SCAN+rVV10": 0.42, "HSE06-D3(BJ)": 0.33, "rev-vdW-DF2": 0.65, "RPBE": 0.26}], "agreement": {"margin": 0.03, "all methods but RPBE": {"on_each_member's_sign": {"agree": 2, "disagree": 0}, "on_each_pair's_order": {"agree": 0, "disagree": 1}}, "all methods": {"on_each_member's_sign": {"agree": 2, "disagree": 0}, "on_each_pair's_order": {"agree": 0, "disagree": 1}}, "HSE06-D3(BJ) against r²SCAN+rVV10": {"on_each_member's_sign": {"agree": 2, "disagree": 0}, "on_each_pair's_order": {"agree": 1, "disagree": 0}, "mean_difference": -0.1, "mean_absolute_difference_as_percent_of_the_mean_size": 21.3, "mean_absolute_difference_in_changes_between_members_as_percent_of_their_mean_size": 20.0}, "rev-vdW-DF2 against r²SCAN+rVV10": {"on_each_member's_sign": {"agree": 2, "disagree": 0}, "on_each_pair's_order": {"agree": 0, "disagree": 1}, "mean_difference": 0.155, "mean_absolute_difference_as_percent_of_the_mean_size": 33.0, "mean_absolute_difference_in_changes_between_members_as_percent_of_their_mean_size": 150.0}, "RPBE against r²SCAN+rVV10": {"on_each_member's_sign": {"agree": 2, "disagree": 0}, "on_each_pair's_order": {"agree": 0, "disagree": 1}, "mean_difference": -0.235, "mean_absolute_difference_as_percent_of_the_mean_size": 50.0, "mean_absolute_difference_in_changes_between_members_as_percent_of_their_mean_size": 150.0}}}, {"quantity": "the adsorption energy, in eV", "methods_and_checks": ["Plane-wave PAW DFT on slabs in the DFT code, with no zero-point terms. A learned potential proposed the structures, r²SCAN+rVV10 converged them, and any other method is a single point on those. This sort of step hasn't been checked against measurements. Where 17 of our saddles' energies from the gas were set against experiments, mostly for small molecules on silicon and metals, r²SCAN+rVV10 was off by 0.38 eV on average (70% of their mean size), and too low in 16. On the same structures the error was 0.30 eV (55%) in rev-vdW-DF2, 0.28 eV (51%) in RPBE. RPBE has no dispersion term, so can put a state that dispersion binds, as it does a large adsorbed molecule, far too high. The methods' agreement is therefore also counted without it."], "members": [{"member": "hydroxylated α-Al₂O₃(0001), with 15.3 bridging OH per nm²", "note": "Its radical was aimed by rule, with no wider search.", "r²SCAN+rVV10": -0.18, "HSE06-D3(BJ)": -0.06, "rev-vdW-DF2": -0.3, "RPBE": -0.18}, {"member": "α-cristobalite SiO₂(101) with 4.9 single silanols per nm²", "note": "Its radical was aimed by rule, with no wider search.", "r²SCAN+rVV10": -0.53, "HSE06-D3(BJ)": -0.28, "rev-vdW-DF2": -0.7, "RPBE": -0.41}], "agreement": {"margin": 0.03, "all methods but RPBE": {"on_each_member's_sign": {"agree": 2, "disagree": 0}, "on_each_pair's_order": {"agree": 1, "disagree": 0}}, "all methods": {"on_each_member's_sign": {"agree": 2, "disagree": 0}, "on_each_pair's_order": {"agree": 1, "disagree": 0}}, "HSE06-D3(BJ) against r²SCAN+rVV10": {"on_each_member's_sign": {"agree": 2, "disagree": 0}, "on_each_pair's_order": {"agree": 1, "disagree": 0}, "mean_difference": 0.185, "mean_absolute_difference_as_percent_of_the_mean_size": 52.1, "mean_absolute_difference_in_changes_between_members_as_percent_of_their_mean_size": 37.1}, "rev-vdW-DF2 against r²SCAN+rVV10": {"on_each_member's_sign": {"agree": 2, "disagree": 0}, "on_each_pair's_order": {"agree": 1, "disagree": 0}, "mean_difference": -0.145, "mean_absolute_difference_as_percent_of_the_mean_size": 40.8, "mean_absolute_difference_in_changes_between_members_as_percent_of_their_mean_size": 14.3}, "RPBE against r²SCAN+rVV10": {"on_each_member's_sign": {"agree": 2, "disagree": 0}, "on_each_pair's_order": {"agree": 1, "disagree": 0}, "mean_difference": 0.06, "mean_absolute_difference_as_percent_of_the_mean_size": 16.9, "mean_absolute_difference_in_changes_between_members_as_percent_of_their_mean_size": 34.3}}}, {"quantity": "the reaction energy, in eV", "methods_and_checks": ["Plane-wave PAW DFT on slabs in the DFT code, with no zero-point terms. A learned potential proposed the structures, r²SCAN+rVV10 converged them, and any other method is a single point on those. This sort of step hasn't been checked against measurements. Where 17 of our saddles' energies from the gas were set against experiments, mostly for small molecules on silicon and metals, r²SCAN+rVV10 was off by 0.38 eV on average (70% of their mean size), and too low in 16. On the same structures the error was 0.30 eV (55%) in rev-vdW-DF2, 0.28 eV (51%) in RPBE. RPBE has no dispersion term, so can put a state that dispersion binds, as it does a large adsorbed molecule, far too high. The methods' agreement is therefore also counted without it."], "members": [{"member": "hydroxylated α-Al₂O₃(0001), with 15.3 bridging OH per nm²", "note": "Its radical was aimed by rule, with no wider search.", "r²SCAN+rVV10": -0.39, "HSE06-D3(BJ)": -0.2, "rev-vdW-DF2": -0.36, "RPBE": -0.39}, {"member": "α-cristobalite SiO₂(101) with 4.9 single silanols per nm²", "note": "Its radical was aimed by rule, with no wider search.", "r²SCAN+rVV10": -0.31, "HSE06-D3(BJ)": -0.14, "rev-vdW-DF2": -0.27, "RPBE": -0.29}], "agreement": {"margin": 0.03, "all methods but RPBE": {"on_each_member's_sign": {"agree": 2, "disagree": 0}, "on_each_pair's_order": {"agree": 1, "disagree": 0}}, "all methods": {"on_each_member's_sign": {"agree": 2, "disagree": 0}, "on_each_pair's_order": {"agree": 1, "disagree": 0}}, "HSE06-D3(BJ) against r²SCAN+rVV10": {"on_each_member's_sign": {"agree": 2, "disagree": 0}, "on_each_pair's_order": {"agree": 1, "disagree": 0}, "mean_difference": 0.18, "mean_absolute_difference_as_percent_of_the_mean_size": 51.4, "mean_absolute_difference_in_changes_between_members_as_percent_of_their_mean_size": 25.0}, "rev-vdW-DF2 against r²SCAN+rVV10": {"on_each_member's_sign": {"agree": 2, "disagree": 0}, "on_each_pair's_order": {"agree": 1, "disagree": 0}, "mean_difference": 0.035, "mean_absolute_difference_as_percent_of_the_mean_size": 10.0, "mean_absolute_difference_in_changes_between_members_as_percent_of_their_mean_size": 12.5}, "RPBE against r²SCAN+rVV10": {"on_each_member's_sign": {"agree": 2, "disagree": 0}, "on_each_pair's_order": {"agree": 1, "disagree": 0}, "mean_difference": 0.01, "mean_absolute_difference_as_percent_of_the_mean_size": 2.9, "mean_absolute_difference_in_changes_between_members_as_percent_of_their_mean_size": 25.0}}}]}